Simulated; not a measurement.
{"formula": "KTlFeCl5", "space_group": "C2/c", "property": "band gap", "method": {"name": "HSE06, without phonons or spin–orbit coupling, but for the values that name the coupling", "program": "dft", "known_error": "In our tests on 44 magnetic insulators of 3d metals, HSE06 missed the measured gap, mostly an edge of absorption, by 0.7 eV on average, and was usually too wide."}, "notes": ["HSE06's band edges were sought on its k-mesh, at points where the ground state's bands lie at or near their edges, and where its own levels pointed to a narrower gap. So a place that symmetry doesn't fix is usually taken from those bands, and is only rough.", "Excitations within a partly filled d shell can absorb light far below this gap.", "That is with the moments along c, and is only an estimate, since a magnet's band edges may be other states in the two methods.", "Coordinates of k are in the reciprocal axes of the conventional cell.", "The remaining notes are on the crystal's structure and ground state.", "r²SCAN+U+rVV10 can choose the wrong magnetic order, or give one to a crystal that really has none."], "caution": "The crystal's structure or ground state is in some doubt; see the notes after the results.", "values": {"band_gap_eV": 2.73, "gap_type": "indirect, but nearly direct", "valence_top_at": "near k = (0.44, 0, 0.13)", "conduction_bottom_at": "zone-boundary point k = (0, 0, 0.5)", "least_direct_gap_eV": 2.75, "least_direct_gap_at": "zone-boundary point k = (0, 0, 0.5)", "band_gap_with_spin_orbit_eV": 2.72, "sizes_of_the_largest_moments_within_atomic_spheres_μB": {"Fe": 3.92, "Cl": 0.15}}, "structure": {"cell": {"a": 10.199, "b": 14.592, "c": 8.953, "beta": 135.47}, "sites": [["K", "4a", 0, 0, 0], ["Tl", "4e", 0, 0.3356, 0.25], ["Fe", "4e", 0, 0.648, 0.25], ["Cl", "4e", 0, 0.1416, 0.25], ["Cl", "8f", 0.1437, 0.2686, 0.6993], ["Cl", "8f", 0.1995, 0.4483, 1.0209]], "relaxed_in": "r²SCAN+U+rVV10 (U = 2.5 eV on Fe)", "starting_structure": "a calculated one from the Alexandria database"}, "ground_state": {"method": "r²SCAN+U+rVV10", "program": "dft", "energy_above_hull_meV_per_atom": 65, "band_gap_eV": 2.03, "band_gap_with_spin_orbit_eV": 2.03, "magnetic_order": "antiferromagnetic"}, "notes_on_the_results": {"notes": ["At their nearest, the two edges' k-points lie 0.29 Å⁻¹ apart.", "The gap with spin–orbit coupling is HSE06's, less the 0.01 eV that the coupling takes from the gap in r²SCAN+U+rVV10 on this structure.", "The remaining notes are on the crystal's structure and ground state.", "The crystal's relaxation moved far from the starting structure."]}, "run_times": {"this_property": ["HSE06 single point with band energies (16 atoms, 16 k-points, bands at 4 k-points, spin-polarised): 37 s on 16 vCPUs (AMD EPYC)."]}}